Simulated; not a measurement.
{"formula": "CdNiPuO6", "space_group": "C2/c", "property": "magnetic ordering temperature, exchange couplings and magnons", "method": {"name": "r²SCAN+U (U = 2.4 eV on Ni and 1 eV on Pu) fit to collinear orders' energies, with a classical Monte Carlo", "program": "The DFT code and UppASD 6.0.2", "known_error": "On oxides and fluorides with a U it was mostly too low, and came within a quarter of the measured ordering temperature for 7 of 9 in our first test but only 1 of 11 in a second, where it gave 0.1 to 2 times the measured one, and it was far too high for a ferromagnetic iodide."}, "notes": ["These values belong to the calculated collinear order, which may well not be the real one, and another order would have others.", "The couplings are from the energies of collinear orders, with the relaxed crystal held. 23 runs were made, in cells of up to 72 atoms. The k-meshes have 24 to 54 points.", "The Curie–Weiss temperature is much rougher than an ordering temperature, and can have the wrong sign where couplings compete.", "With a U the couplings and magnons may still be too strong. Classical spins order too low, which can hide that in the temperature.", "The remaining notes are on the crystal's structure and ground state.", "In our tests on oxides, the gap in r²SCAN with a U missed measured ones by 0.5 eV on average, and was about as often too wide as too narrow.", "r²SCAN+U can choose the wrong magnetic order, or give one to a crystal that really has none."], "caution": "Some of these results are doubtful; see the notes after them.", "structure": {"cell": {"a": 5.314, "b": 8.714, "c": 9.748, "beta": 91.53}, "sites": [["Cd", "4a", 0, 0, 0], ["Ni", "4e", 0, 0.3237, 0.25], ["Pu", "4e", 0, 0.6611, 0.25], ["O", "8f", 0.1339, 0.4862, 0.3616], ["O", "8f", 0.1664, 0.1847, 0.8638], ["O", "8f", 0.1666, 0.1736, 0.3566]], "relaxed_in": "r²SCAN+U (U = 2.4 eV on Ni and 1 eV on Pu)", "starting_structure": "a calculated one from the Alexandria database"}, "values": {"neel_temperature_K": null}, "ground_state": {"method": "r²SCAN+U", "program": "dft", "energy_above_hull_meV_per_atom": 146, "magnetic_order": "antiferromagnetic"}, "notes_on_the_results": {"notes": ["Because of the f moments of Pu, none of the figures below is given as a value.", "They are fitted to E = −Σ J e·e over pairs of unit vectors, so a positive J favours parallel spins. There are 16 couplings, out to 6.9 Å, which take in those of longer bonds. Of the couplings, 6 are too small to tell from none, and taken as none. The fit misses the energies by 0.09 meV per spin, where those energies span 5.4 meV per spin. With only 7 of the couplings it misses by 0.16, so the others may be standing in for something else, and the results are rough. The spins are Ni 0.9 and Pu 1.1 μB, as their shares of the net moment when all are parallel. Spin–orbit coupling is left out, and the functional describes the f moments of Pu badly, so what follows may be far from the truth. One of the orders lies 0.68 meV per spin below the calculated order.", "The chief couplings in meV, each with the first atom's number of such neighbours and how their spins lie: Ni–Pu +1.38 (1 at 2.94 Å, parallel), −1.64 (2 at 3.01 Å, opposed), +0.25 (2 at 4.88 Å, opposed), −0.24 (1 at 5.77 Å, parallel), +0.16 (2 at 6.07 Å, parallel), −0.06 (2 at 6.93 Å, parallel); Pu–Pu +0.07 (4 at 5.10 Å, opposed), −0.12 (2 at 5.82 Å, parallel); Ni–Ni −0.17 (2 at 5.31 Å, parallel), +0.11 (2 at 5.76 Å, parallel).", "All of one atom's couplings add up to: Ni +3.97, Pu +3.59 meV. In such a sum each counts as positive where it favours this order. In the model, parallel spins lie 2.6 meV per spin above this order, with the structure held.", "Cooled in UppASD, the model ends in another collinear order, 0.65 meV per spin below this order. That gain is 25.5% of the cooled state's energy. In that state the Ni–Pu pairs at 4.88 Å that are opposed in this order have a mean cosine of +1.00, and the Ni–Pu pairs at 6.93 Å that are parallel in this order have a mean cosine of −1.00.", "In a classical Monte Carlo (UppASD) the cooled state orders at 12 K, against 20 K in mean field. That state isn't the collinear order that was calculated. The Curie–Weiss temperature is −5.6 K for these classical spins.", "With the same couplings, quantum spins that all had one S would have mean-field and Curie–Weiss temperatures (S + 1)/S times as large as these classical ones. But the model's moments differ in size, and if the real spins do too, no such factor holds.", "The remaining notes are on the crystal's structure and ground state.", "The crystal's relaxation began in space group P-31c with 18 atoms in the primitive cell, and didn't keep that symmetry.", "The ground state's moments on plutonium are the spins alone, without the orbital moments that spin–orbit coupling brings. The real moments on plutonium, and their order, may be quite different, or they may vanish."]}, "run_times": {"this_property": ["r²SCAN+U single point, 23 runs (spin-polarised): from 34 s (36 atoms, 54 k-points) to 6.3 min (72 atoms, 3×3×3 k-mesh) on 16 vCPUs, summing to 65 min.", "UppASD, classical Heisenberg Monte Carlo temperature scan with the model's ground state (8 spins and 60 couplings per cell, supercells of some thousands of spins): 27 s on 16 vCPUs (AMD EPYC).", "Together these used 17 vCPU-hours."]}}